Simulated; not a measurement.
{"subject": "Diffusion of C in place of Si, with one Si vacancy, along the coincidence interface of Si-terminated CoSi2(111) with Ta-terminated WC-type TaN(0001)", "series": ["Vacancies, alone or with a guest, diffusing along the coincidence interface of Si-terminated CoSi2(111) with Ta-terminated WC-type TaN(0001), in which the moving element changes", "Diffusion of C in place of Si, with one Si vacancy, along interfaces of CoSi2 (fluorite), in which the liner or cap changes"], "method": "Plane-wave PAW r²SCAN, at a cutoff of 510 eV, with no spin–orbit coupling, zero-point energy, tunnelling or entropy. The periodic cell has 189 sites and one defect, 9.9 Å from its images. Its size is fixed, as are the atoms at its second interface, 15.5 Å away through the CoSi2 and 11.0 Å on the other side. The perfect crystal's cell has 96 sites, and meshes that are about as dense. The perfect crystal's lowest form was also relaxed in r²SCAN in a cell of 324 sites. That changes its lowest energy by -0.16 eV in r²SCAN, and the segregation energies count from there. PBEsol and RPBE take r²SCAN's change. The perfect crystal's barriers are still the smaller cell's. A learned potential proposed the defect's forms and the hops between them, some of several atoms at once, from 4.5 Å into the CoSi2, where heights are negative, to 1.0 Å beyond the interface. The guest wasn't tried on the sites of the TaN or inside that, where it may lie lower. An optimiser of ours then relaxed on r²SCAN's forces the forms that might be lowest, and the forms and saddles of the lowest routes, aiming at 0.03 eV/Å, on 4 k-points and with a Gaussian smearing of 0.25 eV. Those runs had no spin. It passed by those of the host's hops that the potential, corrected by the case's DFT results, put about 0.3 eV or more under their route's top. For some lesser hop it found only a path that stays under the route's top, and no saddle. Hops in which atoms pass from site to site in a ring round the cell, or that take an antisite about half its width from the rest of the defect, were left out. Each relaxed hop was traced from end to end, in steps that move no atom by more than about 1 Å, so a short one may have no points but its ends and its top. No frequencies were calculated. Each energy is a single point on 24 k-points, with a search for lower electronic states, extrapolated from a smearing of 0.15 eV. There the program solves a few k-points and interpolates to the rest, and the search's trials take a coarser mesh. The other methods are such single points on r²SCAN's deciding structures, on 24 k-points, scaled to their own volume of CoSi2: PBEsol (480 eV, lengths × 0.9993) and RPBE (480 eV, lengths × 1.0144). Lengths, charges and moments are r²SCAN's. A route is a chain of hops that carries C on without end, at least partly along the named direction, and its migration barrier is its highest point over that defect's lowest form. A guest and its vacancy or extra atom travel together, within about half the cell's width, so routes on which they part are left out. Of the host's atoms only Si was sent from site to site, so forms and routes with antisites weren't sought, though any that turned up count. They could raise or lower the barrier. Each migration barrier counts from the lowest state in its own cell, so where the interface binds the mover it can have a higher one than the crystal and still carry more.", "known_errors": "In random cases without a gap, a second search, twice as hard and on another potential, changed the easiest direction's value by 0.03 eV on average (2% of the mean value), and by over 0.1 eV in 4 of 32, and the other direction's by 0.02 eV on average (1% of the mean value), and by over 0.1 eV in 3 of 32. In tests, mostly of metals' grain boundaries, a new search in a cell of about twice the area changed the easiest direction's value by 0.15 eV on average (8% of the mean value), and by over 0.1 eV in 7 of 12, and the other direction's by 0.13 eV on average (6% of the mean value), and by over 0.1 eV in 3 of 11. One ordered boundary or interface at 0 K isn't a real one, which is more disordered and has many routes. ", "lab_check": "This sort missed its lab check, of activation energies along wires' interfaces. Differences between liners or caps were off by 0.39 eV, or 128% of their measured size. Real liners and caps are often amorphous, and ours are crystals.", "clean_interface": {"method": "r²SCAN", "surface_cells_of_wire_and_partner": [7, 12], "angle_between_their_shortest_lattice_vectors_deg": 10.9, "wire_strain_percent": 0, "partner_principal_strains_percent": [-2.2, -2.2], "wire_thickness_A": 15.5, "partner_thickness_A": 11.0, "wire_atoms_in_a_full_layer": 21, "wire_atoms_added_at_the_interface": 0, "wires_outer_layers": [{"atoms": 21, "spacing_from_the_partners_first_layer_A": 2.78}], "pairs_across_the_interface": {"Co-N": {"shortest_A": 3.96}, "Co-Ta": {"shortest_A": 2.75, "within_3.55_A": {"pairs_per_nm2": 21.0, "mean_A": 3.06}}, "Si-N": {"shortest_A": 3.57}, "Si-Ta": {"shortest_A": 2.42, "within_3.37_A": {"pairs_per_nm2": 25.7, "mean_A": 2.79}}}, "a_layer_of_the_wire": "It has 3 planes, over which its values are means. The outermost plane is 2.15 Å from the partner's first layer.", "work_of_separation_J_m2": 3.88, "work_of_parting_one_layer_within_the_wire_J_m2": 2.96, "found_by": "learned potentials' searches over translations and the number of the wire's formula units, with the lowest forms relaxed in r²SCAN. The orientation and termination were chosen, and the interface was kept sharp."}, "doubts": ["Some of these results are doubtful; see the notes after them."], "in_the_perfect_crystal": [{"defect": "C in place of Si, with one Si vacancy", "searched": {"PET-MAD": {"starts": 109, "forms": 30, "paths": 305}, "r²SCAN": {"forms": 5, "paths": 3, "further_tops_looked_at": 7}}, "forms": [{"form": "A", "C": {"neighbours_A": {"Co": [1.89, 1.9, 1.92, 1.92], "Si": [2.28, 2.28]}, "next_atom_beyond_those_A": 3.06, "Voronoi_volume_A3": 9.6, "from_the_nearest_Si_site_A": 0.61, "Bader_charge_e": -1.03}, "emptiest_Si_site_before_it_was_emptied": {"neighbours_A": {"Co": [2.3, 2.3, 2.3, 2.3], "Si": [2.66, 2.66, 2.66, 2.66, 2.66, 2.66]}, "next_atom_beyond_those_A": 3.76, "Voronoi_volume_A3": 13.5}, "nearest_atom_to_that_site_now_A": 2.01, "C_to_that_A": 2.49, "host_atoms_well_off_their_sites": 1, "over_the_lowest_form_eV": {"r²SCAN": 0.0}}, {"form": "B", "C": {"neighbours_A": {"Co": [1.85, 1.93, 1.93, 1.94], "Si": [2.28, 2.31]}, "next_atom_beyond_those_A": 3.0, "Voronoi_volume_A3": 9.8, "from_the_nearest_Si_site_A": 0.51, "Bader_charge_e": -1.01}, "emptiest_Si_site_before_it_was_emptied": {"neighbours_A": {"Co": [2.3, 2.3, 2.3, 2.3], "Si": [2.66, 2.66, 2.66, 2.66, 2.66, 2.66]}, "next_atom_beyond_those_A": 3.76, "Voronoi_volume_A3": 13.5}, "nearest_atom_to_that_site_now_A": 2.07, "C_to_that_A": 2.59, "over_the_lowest_form_eV": {"r²SCAN": 0.14}}, {"form": "C", "C": {"neighbours_A": {"Co": [1.84, 1.89, 1.95, 1.95]}, "next_atom_beyond_those_A": 2.29, "Voronoi_volume_A3": 9.4, "from_the_nearest_Si_site_A": 0.62, "Bader_charge_e": -0.97}, "emptiest_Si_site_before_it_was_emptied": {"neighbours_A": {"Co": [2.3, 2.3, 2.3, 2.3], "Si": [2.66, 2.66, 2.66, 2.66, 2.66, 2.66]}, "next_atom_beyond_those_A": 3.76, "Voronoi_volume_A3": 13.5}, "nearest_atom_to_that_site_now_A": 2.17, "C_to_that_A": 4.35, "host_atoms_well_off_their_sites": 1, "over_the_lowest_form_eV": {"r²SCAN": 0.5}}, {"form": "D", "C": {"neighbours_A": {"Co": [1.71, 1.71]}, "next_atom_beyond_those_A": 2.99, "Voronoi_volume_A3": 14.6, "from_the_nearest_Si_site_A": 1.3, "Bader_charge_e": -0.49}, "emptiest_Si_site_before_it_was_emptied": {"neighbours_A": {"Co": [2.3, 2.3, 2.3, 2.3], "Si": [2.66, 2.66, 2.66, 2.66, 2.66, 2.66]}, "next_atom_beyond_those_A": 3.76, "Voronoi_volume_A3": 13.5}, "nearest_atom_to_that_site_now_A": 1.36, "C_to_that_A": 1.36, "over_the_lowest_form_eV": {"r²SCAN": 1.38}}], "main_hops": [{"hop": 1, "between_forms": ["B", "D"], "atoms_that_move_A": [["C", 1.28]], "C_at_the_top": {"neighbours_A": {"Co": [1.71, 1.71]}, "next_atom_beyond_those_A": 2.99, "Voronoi_volume_A3": 14.6, "Bader_charge_e": -0.49}, "top": "Its higher end, as no barrier was found between the two.", "top_over_its_two_ends_eV": {"r²SCAN": [1.24, 0.0]}, "top_over_the_lowest_form_eV": {"r²SCAN": 1.38}}, {"hop": 2, "between_forms": ["one that isn't listed", "C"], "atoms_that_move_A": [["Si", 2.64]], "Si_at_the_top": {"neighbours_A": {"Co": [2.23, 2.34]}, "next_atom_beyond_those_A": 2.61, "Voronoi_volume_A3": 16.0, "Bader_charge_e": 0.21}, "top_over_the_lowest_form_eV": {"r²SCAN": 1.49}}, {"hop": 3, "between_forms": ["C", "B"], "atoms_that_move_A": [["Si", 2.54]], "Si_at_the_top": {"neighbours_A": {"Co": [2.17, 2.17]}, "next_atom_beyond_those_A": 2.53, "Voronoi_volume_A3": 15.8, "Bader_charge_e": 0.55}, "top_over_its_two_ends_eV": {"r²SCAN": [1.03, 1.39]}, "top_over_the_lowest_form_eV": {"r²SCAN": 1.53}}], "lowest_route_in_any_direction": {"hops_in_a_repeat": 18, "repeat_A": 5.32, "highest_hop": 3, "migration_barrier_eV": {"r²SCAN": 1.53, "PBEsol": 1.37, "RPBE": 1.31}}}], "at_the_interface": [{"defect": "C in place of Si, with one Si vacancy", "searched": {"PET-MAD": {"starts": 682, "forms": 571, "paths": 988}, "r²SCAN": {"forms": 78, "paths": 32, "further_tops_looked_at": 22}}, "forms": [{"form": "A", "C": {"height_A": -0.48, "neighbours_A": {"Si": [1.96], "Co": [2.03, 2.04], "Ta": [2.12, 2.2, 2.41]}, "next_atom_beyond_those_A": 2.9, "Voronoi_volume_A3": 10.2, "from_the_nearest_Si_site_A": 2.0, "Bader_charge_e": -1.77}, "emptiest_Si_site_before_it_was_emptied": {"height_A": -1.19, "neighbours_A": {"Co": [2.15, 2.26, 2.28], "Si": [2.39, 2.52, 2.67], "Ta": [2.42]}, "next_atom_beyond_those_A": 3.28, "Voronoi_volume_A3": 13.6}, "nearest_atom_to_that_site_now_A": 1.81, "C_to_that_A": 2.0, "over_the_lowest_form_eV": {"r²SCAN": 0.0}}, {"form": "B", "C": {"height_A": -0.48, "neighbours_A": {"Si": [1.97], "Co": [1.99, 2.06], "Ta": [2.12, 2.18, 2.43]}, "next_atom_beyond_those_A": 2.89, "Voronoi_volume_A3": 10.3, "from_the_nearest_Si_site_A": 1.66, "Bader_charge_e": -1.75}, "emptiest_Si_site_before_it_was_emptied": {"height_A": -1.11, "neighbours_A": {"Co": [2.19, 2.22, 2.23]}, "next_atom_beyond_those_A": 2.52, "Voronoi_volume_A3": 12.9}, "nearest_atom_to_that_site_now_A": 1.88, "C_to_that_A": 2.98, "over_the_lowest_form_eV": {"r²SCAN": 0.05}}, {"form": "C", "C": {"height_A": -0.47, "neighbours_A": {"Co": [1.96, 2.08], "Si": [2.04], "Ta": [2.09, 2.27, 2.37]}, "next_atom_beyond_those_A": 2.89, "Voronoi_volume_A3": 10.6, "from_the_nearest_Si_site_A": 1.31, "Bader_charge_e": -1.65}, "emptiest_Si_site_before_it_was_emptied": {"height_A": -1.04, "neighbours_A": {"Co": [2.17, 2.24, 2.27], "Si": [2.44, 2.59, 2.74], "Ta": [2.47]}, "next_atom_beyond_those_A": 2.76, "Voronoi_volume_A3": 13.0}, "nearest_atom_to_that_site_now_A": 1.9, "C_to_that_A": 5.08, "over_the_lowest_form_eV": {"r²SCAN": 0.1}}, {"form": "D", "C": {"height_A": -0.47, "neighbours_A": {"Si": [1.97], "Co": [2.02, 2.09], "Ta": [2.06, 2.34, 2.36]}, "next_atom_beyond_those_A": 2.9, "Voronoi_volume_A3": 10.7, "from_the_nearest_Si_site_A": 2.01, "Bader_charge_e": -1.71}, "emptiest_Si_site_before_it_was_emptied": {"height_A": -1.01, "neighbours_A": {"Co": [2.2, 2.29, 2.34], "Si": [2.45, 2.65, 2.76], "Ta": [2.48, 2.84, 2.84]}, "next_atom_beyond_those_A": 3.42, "Voronoi_volume_A3": 13.7}, "nearest_atom_to_that_site_now_A": 1.72, "C_to_that_A": 2.12, "host_atoms_well_off_their_sites": 4, "over_the_lowest_form_eV": {"r²SCAN": 0.98}}, {"form": "E", "C": {"height_A": -0.45, "neighbours_A": {"Co": [1.82, 1.94, 1.95], "Ta": [2.22, 2.25, 2.26]}, "next_atom_beyond_those_A": 2.69, "Voronoi_volume_A3": 8.8, "from_the_nearest_Si_site_A": 0.9, "Bader_charge_e": -1.48}, "emptiest_Si_site_before_it_was_emptied": {"height_A": -3.92, "neighbours_A": {"Co": [2.29, 2.31, 2.32, 2.46], "Si": [2.6, 2.6, 2.64, 2.67, 2.7, 2.71]}, "next_atom_beyond_those_A": 3.59, "Voronoi_volume_A3": 13.7}, "nearest_atom_to_that_site_now_A": 2.14, "C_to_that_A": 4.5, "host_atoms_well_off_their_sites": 2, "over_the_lowest_form_eV": {"r²SCAN": 1.42}}, {"form": "F", "C": {"height_A": -0.52, "neighbours_A": {"Co": [1.87, 1.89, 1.92], "Ta": [2.18, 2.26, 2.33]}, "next_atom_beyond_those_A": 2.7, "Voronoi_volume_A3": 8.8, "from_the_nearest_Si_site_A": 0.82, "Bader_charge_e": -1.48, "moment_muB": 0.0}, "emptiest_Si_site_before_it_was_emptied": {"height_A": -2.48, "neighbours_A": {"Co": [2.24, 2.25, 2.47, 2.48], "Si": [2.44, 2.56, 2.58, 2.6, 2.62, 2.77]}, "next_atom_beyond_those_A": 3.72, "Voronoi_volume_A3": 13.1}, "nearest_atom_to_that_site_now_A": 1.7, "C_to_that_A": 2.91, "host_atoms_well_off_their_sites": 4, "over_the_lowest_form_eV": {"r²SCAN": 1.47}}, {"form": "G", "C": {"height_A": -0.37, "neighbours_A": {"Co": [1.79, 1.87], "Ta": [2.0]}, "next_atom_beyond_those_A": 2.34, "Voronoi_volume_A3": 9.8, "from_the_nearest_Si_site_A": 1.29, "Bader_charge_e": -1.46, "moment_muB": -0.0}, "antisites": ["Co on Si, 2.6 Å from the empty site"], "atoms_between_sites": ["C", "Co", "Co", "Si", "Si", "Si", "Si"], "element_of_the_empty_site": "Si", "emptiest_Si_site_before_it_was_emptied": {"height_A": -2.48, "neighbours_A": {"Co": [2.25, 2.25, 2.43, 2.46], "Si": [2.47, 2.55, 2.6, 2.62, 2.65, 2.73]}, "next_atom_beyond_those_A": 3.64, "Voronoi_volume_A3": 13.1}, "nearest_atom_to_that_site_now_A": 1.67, "C_to_that_A": 3.72, "host_atoms_well_off_their_sites": 7, "over_the_lowest_form_eV": {"r²SCAN": 2.06}}], "main_hops": [{"hop": 1, "between_forms": ["one that isn't listed", "E"], "atoms_that_move_A": [["Si", 2.43]], "Si_at_the_top": {"height_A": -3.01, "neighbours_A": {"Co": [2.12, 2.18]}, "next_atom_beyond_those_A": 2.5, "Voronoi_volume_A3": 16.2, "Bader_charge_e": 0.56}, "top_over_the_lowest_form_eV": {"r²SCAN": 2.45}}, {"hop": 2, "between_forms": ["D", "G"], "atoms_that_move_A": [["Si", 1.91], ["Si", 1.33], ["Co", 1.29], ["C", 1.27], ["Co", 1.25], ["Si", 0.83]], "C_at_the_top": {"height_A": -0.37, "neighbours_A": {"Co": [1.78, 1.89], "Ta": [2.0]}, "next_atom_beyond_those_A": 2.33, "Voronoi_volume_A3": 10.0, "Bader_charge_e": -1.41, "moment_muB": 0.01}, "top_over_its_two_ends_eV": {"r²SCAN": [1.51, 0.43]}, "top_over_the_lowest_form_eV": {"r²SCAN": 2.49}}, {"hop": 3, "between_forms": ["E", "F"], "atoms_that_move_A": [["Si", 2.58]], "Si_at_the_top": {"height_A": -3.01, "neighbours_A": {"Co": [2.07, 2.12]}, "next_atom_beyond_those_A": 2.61, "Voronoi_volume_A3": 16.3, "Bader_charge_e": 0.79}, "top_over_its_two_ends_eV": {"r²SCAN": [1.09, 1.04]}, "top_over_the_lowest_form_eV": {"r²SCAN": 2.51}}], "lowest_route_along_[-101]": {"highest_hop": 3, "migration_barrier_eV": {"r²SCAN": 2.51, "PBEsol": 2.1, "RPBE": 1.97}}, "lowest_route_along_[1-21]": {"highest_hop": 3, "migration_barrier_eV": {"r²SCAN": 2.51, "PBEsol": 2.1, "RPBE": 1.97}}}], "result": {"in the perfect crystal": {"migration_barrier_eV": {"r²SCAN": 1.53, "PBEsol": 1.37, "RPBE": 1.31}}, "along [-101]": {"migration_barrier_eV": {"r²SCAN": 2.51, "PBEsol": 2.1, "RPBE": 1.97}}, "along [1-21]": {"migration_barrier_eV": {"r²SCAN": 2.51, "PBEsol": 2.1, "RPBE": 1.97}}, "segregation_energy_eV_negative_if_bound": {"r²SCAN": -2.74, "PBEsol": -2.61, "RPBE": -2.3}, "easiest_top_over_the_lowest_state_in_the_perfect_crystal_eV": {"r²SCAN": -0.23, "PBEsol": -0.52, "RPBE": -0.33}, "easiest_direction_less_the_perfect_crystal_eV": {"r²SCAN": 0.98, "PBEsol": 0.73, "RPBE": 0.67}, "agreement": "The methods agree on the sign. In r²SCAN, PBEsol and RPBE the migration barrier is higher along the interface. They span 0.31 eV, or 32% of the largest.", "with_the_segregation_energy_counted": {"about": "That difference plus the segregation energy is the change in the activation energy of the flux that this defect carries, while it's dilute and in equilibrium with the perfect crystal. A strongly bound one soon fills its sites, and then gains less. Another defect may carry more.", "easiest_direction_less_the_perfect_crystal_eV": {"r²SCAN": -1.77, "PBEsol": -1.88, "RPBE": -1.64}, "agreement": "The methods agree on the sign. In r²SCAN, PBEsol and RPBE that flux has a lower activation energy along the interface. They span 0.24 eV, or 13% of the largest."}, "log10_rates": {"about": "The common logarithm of (kT/h) exp(−E/kT), per second, with that migration barrier as E. The prefactor is assumed, and entropies and correlation are left out, so it may be off by a few powers of ten. It's for a defect that is already there.", "at_100_C": {"easiest direction": {"r²SCAN": -21.0, "PBEsol": -15.5, "RPBE": -13.7, "spread": 7.3}, "perfect crystal": {"r²SCAN": -7.8, "PBEsol": -5.6, "RPBE": -4.8, "spread": 3.0}}, "at_400_C": {"easiest direction": {"r²SCAN": -5.6, "PBEsol": -2.6, "RPBE": -1.6, "spread": 4.0}, "perfect crystal": {"r²SCAN": 1.7, "PBEsol": 2.9, "RPBE": 3.3, "spread": 1.6}}}}, "structures": {"of": "C in place of Si, with one Si vacancy, at the interface, relaxed in r²SCAN", "cell_A": [[9.3964, 3.255, 0.0], [-7.5171, 6.51, 0.0], [-0.1639, 0.9145, 26.5371]], "interface_at_z_A": 13.27, "symbols": "Co Co Co Co Co Co Co N N N N N N N N N N N N Ta Ta Ta Ta Ta Ta Ta Ta Ta Ta Ta Ta Si Si Si Si Si Si Si Si Si Si Si Si Si Si Co Co Co Co Co Co Co Co Co Co Co Co Co Co Co Co Co Co Co Co Co Co Co Co Co Co Co Co Ta Ta Ta Ta Ta Ta Ta Ta Ta Ta Ta Ta N N N N N N N N N N N N Ta Ta Ta Ta Ta Ta Ta Ta Ta Ta Ta Ta N N N N N N N N N N N N Ta Ta Ta Ta Ta Ta Ta Ta Ta Ta Ta Ta Si Si Si Si Si Si Si Si Si Si Si Si Si Si Si Si Si Si Si Si Si Si Si Si Si Si Si Si Si Si Si Si Si Si Si Si Si Si Si Si Si Si Si Si Si Si Si Si Si Si Si Si Si Si C", "lowest_form_A": [[-0.28, 9.35, 25.7], [5.3, 6.03, 25.63], [-5.94, 5.94, 25.7], [-0.35, 2.76, 25.63], [-2.2, 6.02, 25.65], [3.42, 2.76, 26.13], [1.46, 6.03, 25.7], [3.73, 4.38, 21.62], [-0.01, 7.63, 21.68], [0.94, 4.9, 21.61], [1.87, 2.2, 21.62], [-2.83, 8.19, 21.63], [-1.88, 5.46, 21.58], [-0.97, 2.74, 21.58], [-4.71, 6.03, 21.6], [5.61, 6.57, 21.57], [6.53, 3.84, 21.6], [1.85, 9.8, 21.67], [2.8, 7.1, 21.67], [5.26, 4.99, 23.02], [1.55, 8.18, 23.33], [2.44, 5.46, 23.11], [3.42, 2.76, 23.17], [-1.25, 8.77, 23.11], [-0.32, 5.97, 23.08], [0.57, 3.22, 23.02], [-3.07, 6.56, 23.03], [-2.21, 3.84, 23.08], [8.09, 4.4, 23.07], [-5.94, 7.06, 23.11], [4.4, 7.66, 23.07], [1.67, 10.32, 25.23], [-2.22, 3.85, 25.54], [-4.14, 7.26, 25.21], [1.7, 3.81, 25.21], [-0.37, 7.23, 25.24], [5.19, 3.73, 25.2], [3.33, 7.01, 25.23], [7.32, 3.99, 0.1], [-3.95, 4.06, 0.1], [1.69, 0.74, 0.13], [-0.13, 4.01, 0.1], [-2.02, 7.27, 0.14], [3.58, 4.04, 0.13], [1.71, 7.27, 0.1], [1.7, 7.26, 2.38], [7.33, 4.01, 2.37], [-3.93, 4.0, 2.38], [1.66, 0.72, 2.41], [-0.18, 4.0, 2.38], [-2.02, 7.24, 2.41], [3.57, 4.04, 2.41], [3.55, 6.14, 5.5], [1.66, 9.43, 5.55], [-2.05, 2.89, 5.57], [-3.94, 6.14, 5.5], [1.67, 2.88, 5.54], [-0.19, 6.15, 5.54], [5.46, 2.9, 5.49], [5.43, 5.04, 8.62], [3.51, 8.24, 8.54], [-0.18, 1.78, 8.88], [-2.07, 5.04, 8.65], [3.61, 1.81, 8.55], [1.63, 5.03, 8.66], [-0.23, 8.33, 8.69], [7.11, 3.97, 11.95], [-4.12, 4.01, 11.69], [-6.08, 7.31, 11.22], [-0.27, 4.12, 12.03], [-2.18, 7.16, 11.88], [3.43, 4.01, 11.8], [1.54, 7.24, 11.9], [5.29, 4.94, 14.14], [1.57, 8.17, 14.39], [2.44, 5.46, 14.32], [3.43, 2.78, 14.31], [-1.21, 8.7, 14.36], [-0.28, 6.05, 14.28], [0.55, 3.33, 14.45], [-3.08, 6.57, 14.35], [-2.22, 3.86, 14.24], [8.13, 4.4, 14.31], [-5.96, 7.14, 14.26], [4.39, 7.66, 14.28], [3.74, 4.38, 15.76], [0.01, 7.65, 15.85], [0.91, 4.94, 15.84], [1.87, 2.22, 15.8], [-2.81, 8.2, 15.8], [-1.88, 5.46, 15.78], [-0.98, 2.77, 15.83], [-4.71, 6.03, 15.77], [5.61, 6.56, 15.73], [6.56, 3.87, 15.74], [1.88, 9.83, 15.8], [2.82, 7.08, 15.8], [5.31, 4.93, 17.2], [1.56, 8.19, 17.28], [2.5, 5.47, 17.25], [3.44, 2.76, 17.24], [-1.26, 8.73, 17.25], [-0.33, 6.02, 17.26], [0.61, 3.3, 17.27], [-3.14, 6.56, 17.24], [-2.22, 3.85, 17.22], [8.13, 4.39, 17.24], [-5.96, 7.1, 17.24], [4.37, 7.64, 17.23], [3.74, 4.39, 18.69], [-0.01, 7.64, 18.73], [0.93, 4.93, 18.71], [1.87, 2.21, 18.71], [-2.83, 8.19, 18.71], [-1.89, 5.47, 18.7], [-0.96, 2.76, 18.7], [-4.71, 6.02, 18.69], [5.62, 6.56, 18.68], [6.56, 3.85, 18.69], [1.86, 9.81, 18.72], [2.81, 7.1, 18.72], [5.3, 4.93, 20.14], [1.55, 8.18, 20.22], [2.49, 5.47, 20.18], [3.43, 2.76, 20.18], [-1.27, 8.72, 20.18], [-0.32, 6.01, 20.17], [0.61, 3.3, 20.16], [-3.15, 6.56, 20.15], [-2.21, 3.84, 20.14], [8.12, 4.38, 20.16], [-5.97, 7.1, 20.18], [4.36, 7.65, 20.16], [-5.82, 5.08, 1.61], [-0.18, 1.83, 1.6], [-2.05, 5.09, 1.6], [3.57, 1.82, 1.81], [1.69, 5.1, 1.61], [-0.17, 8.36, 1.61], [5.45, 5.1, 1.6], [1.67, 9.42, 3.23], [-2.06, 2.91, 3.23], [-3.94, 6.16, 3.2], [1.68, 2.91, 3.22], [-0.16, 6.15, 3.22], [5.46, 2.92, 3.2], [3.58, 6.19, 3.2], [-3.94, 3.96, 4.72], [-5.84, 7.23, 4.73], [-0.19, 3.99, 4.72], [-2.06, 7.24, 4.73], [3.55, 3.97, 4.74], [1.68, 7.25, 4.73], [7.32, 4.0, 4.71], [3.56, 8.31, 6.24], [-0.19, 1.81, 6.41], [-2.06, 5.06, 6.31], [3.58, 1.81, 6.25], [1.67, 5.06, 6.32], [-0.21, 8.32, 6.33], [5.44, 5.07, 6.3], [-2.05, 2.86, 7.89], [-3.93, 6.1, 7.79], [1.67, 2.9, 7.84], [-0.22, 6.16, 7.85], [5.46, 2.9, 7.8], [3.52, 6.08, 7.82], [1.62, 9.39, 7.85], [-4.0, 3.96, 9.37], [-5.76, 7.16, 9.08], [-0.25, 4.0, 9.56], [-2.09, 7.2, 9.46], [3.53, 3.98, 9.41], [1.61, 7.19, 9.43], [7.26, 3.98, 9.53], [-0.54, 2.01, 11.2], [-2.2, 5.01, 10.95], [3.48, 1.8, 10.8], [1.52, 5.11, 10.98], [-0.3, 8.3, 10.99], [5.39, 5.1, 10.91], [3.4, 8.29, 10.8], [-4.37, 6.22, 12.19], [1.63, 2.77, 12.24], [5.21, 2.88, 12.22], [3.52, 6.19, 12.19], [1.65, 9.52, 12.26], [-1.65, 5.42, 12.79]], "top_of_the_easiest_route_A": [[-0.28, 9.35, 25.7], [5.3, 6.03, 25.63], [-5.94, 5.94, 25.7], [-0.35, 2.76, 25.63], [-2.2, 6.02, 25.65], [3.42, 2.76, 26.13], [1.46, 6.03, 25.7], [3.73, 4.38, 21.62], [-0.01, 7.63, 21.68], [0.94, 4.9, 21.61], [1.87, 2.2, 21.62], [-2.83, 8.19, 21.63], [-1.88, 5.46, 21.58], [-0.97, 2.74, 21.58], [-4.71, 6.03, 21.6], [5.61, 6.57, 21.57], [6.53, 3.84, 21.6], [1.85, 9.8, 21.67], [2.8, 7.1, 21.67], [5.26, 4.99, 23.02], [1.55, 8.18, 23.33], [2.44, 5.46, 23.11], [3.42, 2.76, 23.17], [-1.25, 8.77, 23.11], [-0.32, 5.97, 23.08], [0.57, 3.22, 23.02], [-3.07, 6.56, 23.03], [-2.21, 3.84, 23.08], [8.09, 4.4, 23.07], [-5.94, 7.06, 23.11], [4.4, 7.66, 23.07], [1.67, 10.32, 25.23], [-2.22, 3.85, 25.54], [-4.14, 7.26, 25.21], [1.7, 3.81, 25.21], [-0.37, 7.23, 25.24], [5.19, 3.73, 25.2], [3.33, 7.01, 25.23], [7.32, 3.99, 0.1], [-3.95, 4.06, 0.1], [1.69, 0.74, 0.13], [-0.13, 4.01, 0.1], [-2.02, 7.27, 0.14], [3.58, 4.04, 0.13], [1.71, 7.27, 0.1], [1.74, 7.2, 2.36], [7.37, 3.94, 2.36], [-3.9, 3.94, 2.35], [1.7, 0.66, 2.4], [-0.14, 3.93, 2.35], [-1.99, 7.17, 2.4], [3.63, 3.97, 2.38], [3.64, 6.0, 5.47], [1.78, 9.24, 5.5], [-1.98, 2.75, 5.41], [-3.85, 5.99, 5.5], [1.8, 2.76, 5.44], [-0.1, 6.02, 5.45], [5.54, 2.73, 5.48], [5.5, 4.79, 8.49], [3.74, 8.03, 8.62], [-0.03, 1.58, 8.44], [-1.85, 4.75, 8.56], [3.74, 1.49, 8.61], [1.71, 4.8, 8.56], [-0.02, 8.14, 8.63], [7.28, 3.91, 11.78], [-3.55, 3.35, 11.87], [-5.33, 6.71, 11.92], [-0.85, 2.97, 12.21], [-1.62, 6.87, 11.83], [3.5, 3.67, 11.64], [1.95, 7.18, 11.98], [5.28, 4.94, 14.21], [1.51, 8.2, 14.44], [2.41, 5.5, 14.3], [3.39, 2.8, 14.28], [-1.25, 8.73, 14.41], [-0.38, 6.15, 14.43], [0.55, 3.39, 14.39], [-3.17, 6.67, 14.36], [-2.26, 3.96, 14.29], [8.15, 4.41, 14.35], [-6.01, 7.18, 14.36], [4.32, 7.71, 14.19], [3.72, 4.42, 15.76], [-0.02, 7.69, 15.91], [0.89, 4.98, 15.84], [1.84, 2.27, 15.81], [-2.85, 8.26, 15.84], [-1.93, 5.53, 15.84], [-1.0, 2.81, 15.8], [-4.75, 6.05, 15.78], [5.59, 6.59, 15.71], [6.55, 3.9, 15.79], [1.85, 9.84, 15.85], [2.78, 7.12, 15.8], [5.29, 4.96, 17.21], [1.54, 8.22, 17.31], [2.48, 5.5, 17.25], [3.41, 2.8, 17.25], [-1.29, 8.77, 17.29], [-0.35, 6.05, 17.3], [0.59, 3.34, 17.27], [-3.17, 6.59, 17.26], [-2.24, 3.88, 17.24], [8.11, 4.42, 17.26], [-5.98, 7.13, 17.27], [4.35, 7.67, 17.22], [3.73, 4.41, 18.7], [-0.02, 7.67, 18.75], [0.92, 4.95, 18.72], [1.85, 2.24, 18.72], [-2.85, 8.21, 18.72], [-1.91, 5.49, 18.71], [-0.98, 2.78, 18.7], [-4.73, 6.03, 18.7], [5.6, 6.58, 18.68], [6.54, 3.87, 18.7], [1.85, 9.83, 18.74], [2.8, 7.12, 18.72], [5.29, 4.94, 20.14], [1.54, 8.19, 20.24], [2.48, 5.48, 20.18], [3.42, 2.77, 20.18], [-1.28, 8.74, 20.19], [-0.33, 6.02, 20.19], [0.6, 3.31, 20.16], [-3.16, 6.57, 20.16], [-2.22, 3.85, 20.15], [8.11, 4.39, 20.17], [-5.98, 7.11, 20.18], [4.36, 7.66, 20.16], [-5.79, 5.03, 1.59], [-0.15, 1.77, 1.58], [-2.02, 5.04, 1.58], [3.62, 1.76, 1.8], [1.73, 5.04, 1.6], [-0.14, 8.3, 1.59], [5.49, 5.05, 1.58], [1.72, 9.34, 3.18], [-2.02, 2.85, 3.13], [-3.89, 6.08, 3.19], [1.74, 2.85, 3.16], [-0.11, 6.08, 3.17], [5.51, 2.84, 3.18], [3.62, 6.12, 3.17], [-3.88, 3.85, 4.68], [-5.73, 7.08, 4.72], [-0.1, 3.86, 4.67], [-1.99, 7.09, 4.71], [3.67, 3.84, 4.7], [1.77, 7.11, 4.69], [7.41, 3.83, 4.69], [3.67, 8.15, 6.28], [-0.09, 1.67, 6.16], [-1.96, 4.9, 6.23], [3.67, 1.64, 6.27], [1.76, 4.91, 6.23], [-0.09, 8.16, 6.28], [5.54, 4.91, 6.2], [-2.0, 2.61, 7.7], [-3.78, 5.86, 7.8], [1.86, 2.63, 7.73], [-0.08, 6.0, 7.75], [5.58, 2.63, 7.79], [3.61, 5.89, 7.76], [1.86, 9.17, 7.8], [-3.76, 3.66, 9.32], [-5.7, 6.97, 9.39], [-1.84, 6.95, 9.39], [3.61, 3.68, 9.26], [1.81, 7.02, 9.38], [7.47, 3.8, 9.36], [-0.14, 2.55, 10.26], [-1.8, 4.63, 10.76], [3.77, 1.42, 10.84], [1.86, 4.98, 10.79], [0.05, 8.19, 10.92], [5.43, 4.67, 10.69], [3.77, 8.04, 10.85], [-3.5, 5.54, 12.17], [1.59, 2.41, 12.2], [0.08, 5.11, 12.23], [5.37, 2.61, 12.16], [3.77, 5.87, 12.13], [1.84, 9.52, 12.24], [-2.41, 2.22, 12.86]]}, "notes_on_the_results": {"doubts": ["For C in place of Si, with one Si vacancy, at the interface: at its highest point in either direction the two sides have sheared by 0.4 Å, which one defect couldn't do to a wide interface, so that barrier may depend on the cell's width.", "For C in place of Si, with one Si vacancy, at the interface: its route along [-101] passes a form with an atom on another element's site, and such routes weren't sought systematically.", "For C in place of Si, with one Si vacancy, at the interface: its route along [1-21] passes a form with an atom on another element's site, and such routes weren't sought systematically."]}, "run_times": ["search for forms and paths on the learned potential PET-MAD (188 atoms): 13,447 s on 16 vCPUs (Intel Xeon).", "r²SCAN relaxations of forms, paths and saddles in the DFT code, 27 runs (188 atoms): 20 to 363 s each on one H100.", "force constants on the learned potential PET-MAD, from which DFT's optimiser starts, 25 runs (188 atoms): 76 to 819 s each on 8 vCPUs (AMD EPYC, AMD EPYC 9755, Intel Xeon).", "search for forms and paths on the learned potential PET-MAD, 17 runs (95 to 188 atoms): 4 to 4,999 s each on 8 vCPUs (AMD EPYC, AMD EPYC 9755, Intel Xeon).", "r²SCAN single point, with a search for lower electronic states, in the DFT code, 12 runs (188 to 324 atoms): 72 to 120 s each on one H100.", "PBEsol stresses of the perfect crystal, for its lattice, in the DFT code (3 atoms): 6 s on 16 vCPUs (AMD EPYC).", "PBEsol single point, with a search for lower electronic states, in the DFT code, 4 runs (188 atoms): 31 to 37 s each on one H100.", "RPBE stresses of the perfect crystal, for its lattice, in the DFT code (3 atoms): 6 s on 16 vCPUs (AMD EPYC).", "RPBE single point, with a search for lower electronic states, in the DFT code, 4 runs (188 atoms): 32 to 43 s each on one H100.", "r²SCAN single point, with a search for lower electronic states, in the DFT code (189 atoms): 73 s on one H200.", "PBEsol single point, with a search for lower electronic states, in the DFT code (189 atoms): 31 s on one H200.", "RPBE single point, with a search for lower electronic states, in the DFT code (189 atoms): 32 s on one H200.", "r²SCAN relaxations of forms, paths and saddles in the DFT code, 9 runs (95 atoms): 313 to 1,087 s each on 8 vCPUs (AMD EPYC, AMD EPYC 9755, Intel Xeon, Intel Xeon Platinum 8259CL).", "r²SCAN single point, with a search for lower electronic states, in the DFT code, 8 runs (95 to 96 atoms): 340 to 877 s each on 8 vCPUs (AMD EPYC, AMD EPYC 9755, Intel Xeon).", "PBEsol single point, with a search for lower electronic states, in the DFT code, 4 runs (95 to 96 atoms): 219 to 320 s each on 8 vCPUs (AMD EPYC, AMD EPYC 9755).", "RPBE single point, with a search for lower electronic states, in the DFT code, 4 runs (95 to 96 atoms): 174 to 362 s each on 8 vCPUs (AMD EPYC, AMD EPYC 9755).", "r²SCAN relaxation (95 atoms): 92 s on 8 vCPUs (AMD EPYC 9755).", "r²SCAN relaxation (323 atoms): 13 s on one H100."]}